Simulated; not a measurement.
{"molecule": "ZnCl2(NH3)", "what": "The cross section and rate for the ionisation of amminedichlorozinc by electrons, with its polarisability, in the gas", "formula": "H3Cl2NZn", "ligands": {"NH3": "ammine"}, "about": "Each species is calculated as one molecule in vacuum, in its lowest form found. Molecules are chosen to fill series, and some have never been made.", "series": ["The ions of MCl2(NH3), in the gas", "The ions of Zn(NH3)X2, in the gas", "The ions of ZnCl2L (L neutral), in the gas"], "method": {"structure": "The lowest form found of the neutral, a singlet, from starts that the learned potential OrbMol-v2 proposed. It was relaxed in ωB97X-D3(BJ), in PySCF.", "cross_section": "The binary-encounter-Bethe (BEB) model of Kim and Rudd (Phys. Rev. A 50, 3954), a formula with no fitted constant, on the binding and kinetic energies of Hartree–Fock orbitals from PySCF 2.15.1. Those are in def2-TZVP. The level with the largest share (64%) of the orbital that ωB97X-D3(BJ)'s ion lacks is moved to ωB97M-V's vertical ionisation energy, as is any that lies above that, and the others keep Hartree–Fock's energies, which are often too deep. The rates depend strongly on those levels, so they're rougher than the peak. It's the total over all the ions that a collision gives, but leaves out excitation followed by autoionisation. Orbitals of like energies are listed together. Atoms beyond Ne have that basis uncontracted, and SBKJC core potentials, after Huo and Kim (Chem. Phys. Lett. 319, 576). Ionisation from those cores is left out.", "on_G₀W₀'s_levels": "The same sum, on ωB97X-D3(BJ)'s orbitals in that basis, with their binding energies from PySCF's G₀W₀ (density-fitted, by analytic continuation), and with no level moved. Each estimates a band of the photoelectron spectrum, without spin–orbit coupling, though beyond about 20 eV a real band often breaks up into satellites. Levels that DFT puts deeper than 40 eV only keep DFT's energies, and are marked so. A level's make-up is Löwdin's, in the free atoms' orbitals.", "dipole_and_polarisability": "ωB97M-V without its VV10 term, in PySCF, with all electrons in x2c-TZVPPall and diffuse functions. The polarisability is the electronic part alone, from the dipole in small static fields."}, "checks_against_measurements": ["On 13 measured peak cross sections of main-group molecules (etchants, CO2 and halides of Si, Ga, Ge and Sn), BEB on Hartree–Fock's levels is off by a mean of 1.54 Å² (20.6%), and it misses the limits that were set beforehand (20% in values, 50% in their differences, and 85% of those with the right sign). Its mean signed error is -9.8%, and its largest is 3.71 Å². Its differences between related molecules are 38% off, and 10 of the 11 that are clearly not zero have the right sign. On those 13, BEB on G₀W₀'s levels is off by 22.7%, and misses the limits too. On 7 more (alcohols, oxides of nitrogen and C2H2), which are too few to judge, the two are off by 12.5% and 20.6%, or 16.1% and 19.5% with a rough value for SiMe4.", "The rates, and the cross sections away from the peak, aren't checked.", "On 240 measured photoelectron bands up to 20 eV, of 50 small closed-shell molecules with no metal (matched in order), G₀W₀ is off by a mean of 0.24 eV (1.6%) and at most 1.0 eV, which passes the limit of 3% that was set beforehand. On 58 measured first bands of closed shells, many with heavy atoms, G₀W₀ is off by a mean of 0.15 eV (1.3%) and at most 0.5 eV, which passes the limit of 3% that was set beforehand. Radicals' aren't checked.", "On 16 measured polarisabilities (of hydrides, halides, three metallocenes and OsO4), ωB97M-V is off by a mean of 0.31 Å³ (3.6%), which passes the limit of 6% that was set beforehand, as do its trends. It had no case like this one, so this counts as unchecked."], "vertical_ionisation_energy_eV": {"ωB97M-V": 10.69, "PBE0-D3(BJ)": 10.24, "r²SCAN-D4": 10.01, "B2GP-PLYP-D3(BJ)": 10.68, "CCSD(T)": 10.77}, "Hartree–Fock_orbitals_[binding_eV,kinetic_eV,electrons]": [[11.4, 27.9, 4, "moved to the ionisation energy"], [11.5, 31.6, 2], [11.8, 22.0, 2], [12.5, 25.9, 2], [12.9, 34.4, 2], [15.9, 42.5, 2], [19.7, 43.2, 4], [22.4, 290.8, 10], [28.0, 17.4, 2], [28.3, 23.5, 2], [33.8, 49.6, 2], [106.9, 151.0, 6], [159.1, 79.1, 2], [425.6, 601.8, 2]], "BEB_cross_section_Å²": {"12 eV": 0.385, "15 eV": 2.09, "20 eV": 4.71, "30 eV": 8.35, "50 eV": 11.4, "70 eV": 12.1, "100 eV": 11.8, "200 eV": 9.56, "500 eV": 5.84, "1000 eV": 3.64}, "its_peak": {"eV": 74, "Å²": 12.1}, "BEB_rate_coefficient_for_Maxwellian_electrons_m³_per_s": {"kT = 2 eV": {"value": 2.9e-16, "with_the_methods'_highest_and_lowest_ionisation_energies": [2.8e-16, 3.8e-16]}, "kT = 3 eV": {"value": 2.5e-15, "with_the_methods'_highest_and_lowest_ionisation_energies": [2.5e-15, 3e-15]}, "kT = 5 eV": {"value": 1.7e-14, "with_the_methods'_highest_and_lowest_ionisation_energies": [1.7e-14, 1.9e-14]}, "kT = 10 eV": {"value": 8.6e-14, "with_the_methods'_highest_and_lowest_ionisation_energies": [8.5e-14, 9.1e-14]}}, "on_G₀W₀'s_levels": {"G₀W₀_levels_[binding_eV,kinetic_eV,electrons,make-up]": [[10.9, 33.6, 4, "98% Cl 3p"], [10.9, 41.8, 2, "87% Cl 3p"], [11.3, 22.6, 2, "98% Cl 3p"], [11.9, 28.0, 2, "96% Cl 3p"], [12.2, 45.0, 2, "67% Cl 3p"], [14.7, 54.7, 2, "56% N 2p"], [17.5, 274.4, 6, "89% Zn 3d"], [17.7, 282.7, 4, "94% Zn 3d"], [19.0, 61.0, 4, "60% N 2p, 27% H 1s"], [23.7, 16.2, 2, "98% Cl 3s"], [24.0, 18.9, 2, "87% Cl 3s"], [30.1, 50.3, 2, "61% N 2s, 35% H 1s"], [91.0, 150.4, 6, "100% Zn 3p", "DFT's"], [138.2, 78.7, 2, "100% Zn 3s", "DFT's"], [394.3, 601.4, 2, "100% N 1s", "DFT's"]], "BEB_cross_section_Å²": {"12 eV": 0.441, "15 eV": 2.2, "20 eV": 4.88, "30 eV": 8.76, "50 eV": 12.0, "70 eV": 12.8, "100 eV": 12.6, "200 eV": 10.4, "500 eV": 6.43, "1000 eV": 4.03}, "its_peak": {"eV": 77, "Å²": 12.8}, "BEB_rate_coefficient_for_Maxwellian_electrons_m³_per_s": {"kT = 2 eV": 3.1e-16, "kT = 3 eV": 2.7e-15, "kT = 5 eV": 1.8e-14, "kT = 10 eV": 9e-14}, "agreement": "Its first level, at 10.84 eV, is 1% above ωB97M-V's vertical ionisation energy without its spin–orbit shift. Its peak is 6% above that on Hartree–Fock's levels, and its rate at kT = 3 eV is 5% above theirs."}, "in_ωB97M-V": {"dipole_moment_D": 6.17, "mean_polarisability_Å³": 9.66}, "atoms_in_ωB97X-D3(BJ)_Å": "Zn 0.000 0.000 0.000; Cl 0.383 -2.059 0.461; Cl -0.151 1.549 -1.472; N -0.410 0.921 1.867; H -0.232 0.268 2.623; H -1.378 1.220 1.920; H 0.168 1.745 2.001", "run_times": ["ωB97X-D3(BJ) relaxations of a neutral species, with its vibrations, and its single points in four functionals and with spin–orbit coupling, and its ions at that structure, its Hartree–Fock orbitals and its dipole in small fields, in PySCF (7 atoms): 343 s on 4 vCPUs (AMD EPYC).", "ωB97X-D3(BJ) single points of a neutral and its cation, with the neutral's Hartree–Fock orbitals and G0W0 levels, in PySCF (7 atoms): 59 s on 4 vCPUs (Intel Xeon)."]}